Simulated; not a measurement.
{"formula": "Cu2GeS3", "space_group": "Imm2", "property": "barrier to an atom's migration", "of": {"atom": "Cu", "mechanism": "interstitial", "path": "the easiest"}, "method": {"name": "r²SCAN in a supercell, on paths from nudged elastic bands in the learned potential PET-MAD", "program": "The DFT code, with UPET 0.3.1 and ASE 3.30 for the paths"}, "notes": ["The barrier is the least energy, above the lowest form of one isolated interstitial, at which the hops that were found join into an endless path. The energy to make the interstitial, its binding to other defects, and zero-point motion are left out.", "The potential's own figures, the hops' lengths and the size corrections come from structures that the learned potential PET-MAD relaxed and DFT didn't. The potential was trained on r²SCAN.", "Each energy has its own size correction, for the strain between the defect and its periodic copies, which the potential finds in a cell of 288 atoms.", "The limiting hop is that of DFT's path, and needn't be the one that sets the potential's own barrier.", "The search follows a limited number of forms and hops, and can miss a lower path.", "Fixed settings of the search for hops, unless a run says otherwise: BFGS relaxes the defect's forms to 0.015 eV/Å or for 150 steps, whichever comes first. Each hop is first relaxed halfway along, in up to 5 of the roomiest ways past the atoms in between. Only hops that may bear on a barrier, and a few more, get a band, by one of those ways. Another way gets one only if its middle lies below that band's top, so a lower way can be missed. A band starts with 5 to 9 images between its ends, and has springs of 1 eV/Å² and the improved tangent. FIRE moves it to 0.3 eV/Å or for 25 steps, and then, with its top image climbing and looser limits for the others, to 0.04 eV/Å or for 80 steps. A band that passes a resting place is split there. A top image that hasn't settled is then moved on its own, by BFGS. A hop is given up if its ends relax to other places, if over 0.12 eV/Å is left on its top image, or if an atom jumps over 2.2 Å between images. In a larger cell BFGS relaxes each form and saddle to 0.01 eV/Å or for 110 steps, with a saddle kept from moving along its band. Any band still running 120 minutes into the search is stopped, and so is any relaxation at 180 minutes.", "Fixed settings of DFT's correction of a hop: it takes up to 10 quasi-Newton steps, which start from the potential's force constants and move no atom over 0.2 Å. They end once the next is predicted to change the energy by under 0.02 eV, or 0.06 after the last that is allowed, and that change is added. A saddle whose first forces reach 0.15 eV/Å (rms) is also tested by a step off it, if any step is left.", "The remaining notes are on the crystal's structure and ground state.", "r²SCAN puts Cu's and Ag's filled d levels too high, so such a compound's gap is typically 0.6 to 1.1 eV too narrow, and can close."], "caution": "Some of these results are doubtful; see the notes after them.", "structure": {"cell": {"a": 3.748, "b": 11.105, "c": 5.277}, "sites": [["Cu", "4d", 0, 0.3334, 0], ["Ge", "2a", 0, 0, 0.0304], ["S", "2b", 0, 0.5, 0.2591], ["S", "4d", 0, 0.1678, 0.2562]], "relaxed_in": "r²SCAN", "starting_structure": "a calculated one from the Materials Project"}, "values": {"barrier_eV": 0.2, "path_crosses_the_crystal": "in the ac plane", "hops_calculated_in_DFT": [{"between": "form A and form A", "atoms_move_by_Å": [2.3, 1.98], "saddle_above_the_lowest_form_eV": 0.2}, {"between": "form A and form A", "atoms_move_by_Å": [2.34, 2.3], "saddle_above_the_lowest_form_eV": 0.21}], "neighbours_of_the_atom_that_moves_farthest": {"at_the_limiting_saddle": "4 S at 2.35 to 2.74 Å and 1 Ge at 2.91 Å", "nearest_other_atom_there": "Cu at 2.37 Å", "nearest_S_there_had_they_not_moved": "2.28 to 2.82 Å"}, "size_correction_in_the_barrier_eV": 0.02, "by_the_learned_potential_alone": {"barrier_eV": 0.21, "energies_along_the_limiting_hop_without_size_correction_eV": [0.01, 0.12, 0.25, 0.14, 0.06, 0.01, 0.01], "limiting_hop_bows_by_Å": 0.8}}, "ground_state": {"method": "r²SCAN", "program": "dft", "energy_above_hull_meV_per_atom": 11, "magnetic_order": "none"}, "notes_on_the_results": {"notes": ["The supercell has 48 atoms and repeats every 9.2 Å, with the crystal's lattice held. The interstitial is neutral, since the crystal comes out as a metal. If the real one has a gap, its interstitial may be charged, and have another barrier.", "As the potential relaxes it, without DFT, the interstitial can rest in several forms. Form A is at (0.00, 0.27, 0.65), with 3 S at 2.19 to 2.40 Å and 3 Cu at 2.43 to 2.48 Å. Form B, which is 0.20 eV higher, is at (0.50, 0.50, 0.99), with 4 S at 2.32 to 2.38 Å and 2 Ge at 2.65 to 2.93 Å. Form C, which is 0.20 eV higher, is a pair of Cu atoms 2.34 Å apart, in place of one on a site of Cu.", "On the potential's interstitial and saddle, r²SCAN found forces of 0.10 eV/Å (rms). Relaxing them in r²SCAN moved atoms by up to 0.05 Å. That took 1 step for the interstitial and 1 step for the saddle.", "Of 23 candidate hops, the potential has a finished band for 19. With no correction for the cell's size, it has the limiting hop's top at 0.25 eV. The lowest hops that this calculation left to the potential are one from form A to form C, in which the interstitial only turns in place, 2 atoms moving by 1.08 and 1.04 Å, with its top at 0.25 eV; one from form B to form C, in which 2 atoms move together, by 2.08 and 1.59 Å, at 0.33 eV; one from form A to form A, of 3.23 Å, at 0.33 eV. Those with no finished band include one from form C to form C, in which 3 atoms move, by 1.75, 1.59 and 1.59 Å, whose roughly relaxed middle lies at 0.53 eV.", "Joining hops into one network in all three directions takes 0.32 eV, by a calculation that rests partly on structures which only the potential relaxed.", "In the supercell the potential has 0.19 eV for the saddle that limits its own easiest path, and on the same structures, with no atom moved, a second potential, PET-OMat, has 0.12 eV."]}, "run_times": {"this_property": ["The learned potential PET-MAD, relaxations and nudged elastic bands for an interstitial's hops, then single points of the smaller cell in PET-OMat (49 atoms, at least 19 paths, minima and saddles relaxed again with 289 atoms): 18 min on 16 vCPUs (AMD EPYC).", "The learned potential PET-MAD, finite-difference Hessian to precondition DFT's steps, 3 runs (49 atoms): 28 to 33 s each on 4 vCPUs (AMD EPYC), summing to 90 s.", "r²SCAN single point, 6 runs (49 atoms, 60 k-points): 77 s to 2.4 min each on 16 vCPUs (AMD EPYC), summing to 10 min.", "Together these used 7.5 vCPU-hours."]}}